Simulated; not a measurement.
{"formula": "Ca2HfSnO6", "space_group": "P2_1/c", "property": "refractive index and optical absorption", "method": {"name": "r²SCAN by independent particles, moved to HSE06's gap, without excitons, local fields, phonons or spin–orbit coupling", "program": "dft", "known_error": "In our tests on 54 crystals with direct gaps over 1.2 eV, it missed the refractive index measured below the gap by 3% on average, while Abbe numbers were about a quarter too high, and absorption near the edge was often only half the measured."}, "notes": ["The onsets share the error of HSE06's gap. In our tests on 19 crystals other than halides to which it gave over 6 eV, HSE06 missed the measured gap, mostly an edge of absorption, by 0.65 eV on average, and was usually too narrow.", "The remaining notes are on the crystal's structure and ground state.", "The gap in r²SCAN is typically 20 to 30% too narrow, by our tests."], "structure": {"cell": {"a": 5.535, "b": 5.707, "c": 9.663, "beta": 124.79}, "sites": [["Ca", "4e", 0.2644, 0.051, 0.751], ["Hf", "2a", 0, 0, 0], ["Sn", "2d", 0.5, 0, 0.5], ["O", "4e", 0.1489, 0.0371, 0.2511], ["O", "4e", 0.2548, 0.7017, 0.0545], ["O", "4e", 0.3551, 0.2023, 0.053]], "relaxed_in": "r²SCAN", "starting_structure": "a calculated one from the Alexandria database"}, "values": {"refractive_index_at_long_wavelengths": 1.92, "electronic_permittivity": 3.7, "refractive_index_at_589_nm": 1.95, "refractive_index_at_589_nm_by_polarisation": {"nearly perpendicular to the ab plane": 1.94, "along b": 1.96, "at 10° from a": 1.96}, "birefringence_at_long_wavelengths": 0.014, "birefringence_at_589_nm": 0.015, "abbe_number": 46, "onset_of_direct_absorption_at_1_per_μm_eV": 6.28, "onset_above_band_gap_eV": 0.15, "onset_of_direct_absorption_at_10_per_μm_eV": 6.56, "direct_absorption_at_589_nm_per_μm": 0, "efficiency_of_an_ideal_solar_cell_0.5_μm_thick_by_direct_absorption_percent": 0.0}, "ground_state": {"method": "r²SCAN", "program": "dft", "energy_above_hull_meV_per_atom": 0, "magnetic_order": "none"}, "notes_on_the_results": {"notes": ["Every transition is moved up by 1.02 eV, which makes the least direct gap 6.20 eV, as in HSE06. The band gap in HSE06 is 6.12 eV, and without phonons nothing is absorbed between the two.", "The transition across r²SCAN's least direct gap, at Γ, is weak: its Kane energy 2|p|²/m is 0.09 eV, as a mean over polarisations. The first transition at that point whose mean Kane energy is 1 eV or more lies 0.06 eV higher.", "Some polarisation reaches 1 per μm at 6.25 eV, and at 6.36 eV all of them do, a spread of 0.12 eV. The first polarisation lies perpendicular to the ab plane and the last along a, 89° apart.", "Up to 13 eV, the mean ε₂, smoothed, has peaks of 5.8 at 8.1 eV and 5.1 at 9.5 eV."]}, "run_times": {"this_property": ["HSE06 single point with band energies (20 atoms, 24 k-points, bands at 5 k-points): 31 s on 16 vCPUs (AMD EPYC).", "r²SCAN single point with independent-particle optics, 2 runs (20 atoms, 72 k-points): 35 s (1 k-point for the optics, 67 empty bands) and 9.8 min (87 empty bands) on 4 vCPUs (AMD EPYC).", "Together these used 50 vCPU-minutes."]}}